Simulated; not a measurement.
{"formula": "Li2CuAs", "space_group": "P6_3/mmc", "property": "optical response and colour of a metal", "method": {"name": "r²SCAN", "program": "dft", "known_error": "In our tests on 21 metals, its reflectance near 633 nm missed the measured one by 4 percentage points in the median, but by 19 to 28 in copper, TiN and AuAl₂, and in an earlier test by 38 in VN."}, "notes": ["The spectrum is that of independent particles, without local fields or spin–orbit coupling. The free electrons' damping isn't calculated, but taken as 0.1 eV. The transitions between bands are smeared by 0.1 eV, and their lifetimes, which would smooth peaks and dips, are left out.", "A reflectance is a flat surface's at normal incidence, and the colour is that of its mirror reflection in daylight. They and ε are means over polarisations. The film is free-standing and has that mean ε, and the sunlight is AM1.5G. The sphere is far smaller than the wavelength, and a value for a range is a mean over photon energy.", "r²SCAN puts the filled d bands of Cu too high, so any transitions from them begin too low, in a true metal by some tenths of an eV.", "The lowest plasmon is taken as the first energy at which ε₁ rises through zero with an ε₂ under 2, or under 5 if that zero is sharp. The strongest peak of energy loss can lie far higher."], "caution": "The crystal's structure or ground state is in some doubt; see the notes after the results.", "values": {"unscreened_plasma_energy_of_free_electrons_eV": 2.14, "least_unscreened_plasma_energy_over_polarisations_eV": 1.49, "polarisation_of_plasmon_and_onset": "across c", "lowest_plasmon_eV": 0.74, "interband_onset_eV": null, "width_of_clear_window_above_plasmon_eV": 0.57, "reflectance_percent": {"450 nm": 39, "550 nm": 33, "633 nm": 32, "650 nm": 32}, "permittivity_at_633_nm": {"ε1": 12, "ε2": 4.9}, "interband_ε2": {"0.5 eV": 0.66, "0.75 eV": 0.13, "1 eV": 0.18, "1.25 eV": 0.57, "1.5 eV": 1.3, "2 eV": 5.0, "3 eV": 11, "5 eV": 8.6}, "colour_CIELAB": {"L*": 64, "a*": 1, "b*": -6, "C*": 6}, "sunlight_absorbed_by_an_opaque_piece_percent": 69, "daylight_through_a_10_nm_film_percent": 48, "width_of_hyperbolic_range_eV": 0.08, "absorption_of_a_small_sphere_in_water_um2_per_um3": {"400 to 700 nm": 5.9, "700 to 1350 nm": 0.93}, "mean_interband_ε2_from_800_to_2500_nm": 0.47}, "structure": {"cell": {"a": 4.153, "c": 7.927}, "sites": [["Li", "4f", "1/3", "2/3", 0.5861], ["Cu", "2b", 0, 0, 0.25], ["As", "2c", "1/3", "2/3", 0.25]], "relaxed_in": "r²SCAN", "starting_structure": "a calculated one from the Materials Project"}, "ground_state": {"method": "r²SCAN", "program": "dft", "energy_above_hull_meV_per_atom": 0, "magnetic_order": "none"}, "notes_on_the_results": {"notes": ["The free electrons' plasma energy is 2.14 eV (2.4 across c and 1.5 along c). The plasmon is given for light polarised across c, where the crystal conducts best. With the transitions between bands, the lowest plasmon lies at 0.74 eV, where that polarisation's ε₁ rises through zero and ε₂, with the free electrons' part, is 1.6. By axis, the lowest plasmons are: 0.74 eV across c and 0.55 eV along c.", "Up to 8 eV, the mean ε₂ of the transitions between bands has a local peak of 13 at 3.5 eV. For light polarised across c, the ε₂ of the transitions between bands is already over 1 at 0.3 eV, the lowest energy that is looked at, so no onset is given. But it falls under 1 higher up. Counting only energies below 5 eV, it stays there longest from 0.50 eV, and that stretch ends at 1.30 eV. It stays under 1 from the plasmon up to 1.30 eV, which is a clear window of 0.57 eV.", "At 633 nm, by axis, ε is 14 + 7.1i across c and 8.5 + 0.48i along c. Depending on the polarisation, it reflects 36% across c and 24% along c, a contrast of 13 points by the unrounded values.", "Between 0.5 and 5 eV, a small sphere of it in water absorbs with its most prominent peak at 0.66 eV, where its cross-section for each volume is 20 μm² per μm³ and ε is −3.0 + 2.3i for the polarisation that absorbs most. By 5 eV that cross-section has risen further, to 46. The sphere's plasmon needs ε₁ near −3.5 and a small ε₂.", "From 0.60 eV to 0.68 eV the crystal is hyperbolic: ε₁ is negative for one polarisation and positive for another, and in both larger in size than ε₂. The loss matters least at 0.63 eV, where ε is −4.5 + 2.7i across c and 1.7 + 0.87i along c. Its lower end is set by the positive ε₁, and just beyond it ε is 0.95 + 1.1i along c. Its upper end is set by the negative ε₁, and just beyond it ε is −1.7 + 2.0i across c.", "The remaining notes are on the crystal's structure and ground state.", "Learned potentials relaxed some other structures of this formula and put them higher, and DFT didn't calculate them, so one may still be lower."]}, "run_times": {"this_property": ["r²SCAN single point with independent-particle optics (8 atoms, 726 k-points, 37 empty bands): 8.3 min on 4 vCPUs (AMD EPYC)."]}}